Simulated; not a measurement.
{"material": "amorphous Sc₂O₃ on InGaAs₂", "family": "amorphous insulators on silicon, germanium and other cubic channels", "design": {"channel": "InGaAs2", "host": "Sc", "guest": null, "share": 0.5, "nitrogen": 0}, "what": "one periodic stack of amorphous Sc₂O₃ and InGaAs₂(001), with two interfaces", "formula": "Ga24In24Sc58As40O99", "method": "A stack is periodic, with two abrupt interfaces on InGaAs₂(001), and has no native oxide, interlayer, hydrogen or fixed charge. Both of the channel's faces end in Ga and In. The insulator has just enough extra anions to take the electrons of the faces' cut bonds. The channel is an unstrained, ordered cell of eight atoms, and not a random alloy. The insulator was melted and quenched between the faces by the learned potential PET-MAD, with every mass set to 25 u, under restraints that keep the channel whole, its back bonds free of anions, the anions apart and the film unpolarised. Then r²SCAN relaxed it for up to about eight steps at one k-point, with the channel's inner planes held, and lined up the two sides by the potentials at their atoms. The insulator's edges are medians over 6 cells of the glass alone, which PET-MAD quenched and r²SCAN relaxed. They are from PBE0 with 1/ε∞ of exact exchange, in one snapshot of PET-MAD's zero-point and 300 K vibrations. The channel's edges are HSE06's at r²SCAN's lattice, with the valence edge raised as spin–orbit coupling raises r²SCAN's. The code is our DFT code, but for the channel's lattice and spin–orbit shift and the glass's ε∞, which are VASP's.", "check_against_measurements": {"summary": "This method failed its check, against internal photoemission from one group on 12 channels and photoemission from seven groups on silicon. Between channels, a change in the insulator's conduction edge over the channel's valence edge was 0.68 eV off (root mean square), where 0.5 was allowed and predicting no change gives 0.70. A change of insulator was 0.69 eV off for electrons, against 0.64, and 0.87 for holes, against 0.92. Without silica, both were about twice as far off as predicting no change. Against internal photoemission, the conduction edges of insulators other than silica lay 0.5 eV too low on silicon, on average, and 0.5 eV too high on germanium. Barriers for holes were 0.7 eV too high on average, and Al₂O₃'s and HfO₂'s on silicon 0.9 to 2.3 eV too high. Nine of the alloy channels weren't compared, SiGe among them. The channel's gap, which the barrier for electrons subtracts, is unchecked, as are the density, the permittivity and the bonds.", "properties": {}}, "caveats": ["The potential feels no long-range field, and it sets where the ions near the interface end up, and so the interface's dipole. Melting eight pairs again in r²SCAN moved their mean barriers by up to 0.7 eV, and the standard errors leave that out.", "A stack has a gap if r²SCAN gives it over 0.3 eV at its one k-point. The others are averaged in, and the mean is unsound if they are the majority.", "By our own rule, a cell is partly crystallised if its cations' strongest Bragg peak is over half a perfect crystal's. Glassy ones have 0.15 to 0.4 of it, and some lie between.", "The hybrid's gaps of these glasses can miss those of real films by about 2 eV either way. Silica's is 9.9 eV against a measured 8.9 (Afanas'ev and Stesmans, 2000)."], "this_stack": {"electron_barrier_ev": 2.994, "hole_barrier_ev": 2.263, "r2scan_gap_at_one_k_point_ev": 1.292}, "mean_of_all_stacks": {"electron_barrier_ev": 2.674, "hole_barrier_ev": 2.582, "percent_with_a_gap": 100.0}, "partly_crystallised": false, "strongest_bragg_peak_of_the_cations": 0.19, "mean_atom_of_the_channel_faces": {"bonds_to_insulator_anions": 1.938, "bonds_to_insulator_cations": 0.312, "bonds_along_the_face": 0.0, "share_with_under_four_bonds": 0.188}, "largest_force_left_ev_angstrom": 0.339, "quench_ps": 13.8, "structure_from_learned_potential": {"lattice_angstrom": [[11.782, 0.0, 0.0], [0.0, 11.782, 0.0], [0.0, 0.0, 32.946]], "sites_fractional": [["Ga", 0.0206, 0.0308, 0.4472], ["In", 0.2304, 0.2485, 0.4535], ["Ga", 0.0244, 0.5504, 0.4455], ["In", 0.2465, 0.7581, 0.4403], ["Ga", 0.4484, 0.9778, 0.4474], ["In", 0.7354, 0.2474, 0.4523], ["Ga", 0.4699, 0.4993, 0.4352], ["In", 0.798, 0.8205, 0.4514], ["As", 0.1093, 0.3834, 0.4065], ["As", 0.3754, 0.1364, 0.404], ["As", 0.112, 0.8884, 0.4007], ["As", 0.3824, 0.6384, 0.3943], ["As", 0.6147, 0.3792, 0.4049], ["As", 0.8851, 0.1406, 0.4041], ["As", 0.6163, 0.8894, 0.4088], ["As", 0.8889, 0.6558, 0.4033], ["Ga", 0.0013, 0.2558, 0.3582], ["In", 0.2536, 0.0061, 0.3568], ["Ga", 0.0046, 0.7582, 0.3554], ["In", 0.2458, 0.4952, 0.3571], ["Ga", 0.4988, 0.2483, 0.3577], ["In", 0.7528, 0.0061, 0.3594], ["Ga", 0.5144, 0.7608, 0.3572], ["In", 0.7578, 0.511, 0.3598], ["As", 0.1151, 0.125, 0.3129], ["As", 0.385, 0.375, 0.3129], ["As", 0.1151, 0.625, 0.3129], ["As", 0.385, 0.875, 0.3129], ["As", 0.6151, 0.125, 0.3129], ["As", 0.885, 0.375, 0.3129], ["As", 0.6151, 0.625, 0.3129], ["As", 0.885, 0.875, 0.3129], ["Ga", 0.0, 0.0, 0.2682], ["In", 0.25, 0.25, 0.2682], ["Ga", 0.0, 0.5, 0.2682], ["In", 0.25, 0.75, 0.2682], ["Ga", 0.5, 0.0, 0.2682], ["In", 0.75, 0.25, 0.2682], ["Ga", 0.5, 0.5, 0.2682], ["In", 0.75, 0.75, 0.2682], ["As", 0.1151, 0.375, 0.2235], ["As", 0.385, 0.125, 0.2235], ["As", 0.1151, 0.875, 0.2235], ["As", 0.385, 0.625, 0.2235], ["As", 0.6151, 0.375, 0.2235], ["As", 0.885, 0.125, 0.2235], ["As", 0.6151, 0.875, 0.2235], ["As", 0.885, 0.625, 0.2235], ["Ga", 0.0, 0.25, 0.1788], ["In", 0.25, 0.0, 0.1788], ["Ga", 0.0, 0.75, 0.1788], ["In", 0.25, 0.5, 0.1788], ["Ga", 0.5, 0.25, 0.1788], ["In", 0.75, 0.0, 0.1788], ["Ga", 0.5, 0.75, 0.1788], ["In", 0.75, 0.5, 0.1788], ["As", 0.1151, 0.125, 0.1341], ["As", 0.385, 0.375, 0.1341], ["As", 0.1151, 0.625, 0.1341], ["As", 0.385, 0.875, 0.1341], ["As", 0.6151, 0.125, 0.1341], ["As", 0.885, 0.375, 0.1341], ["As", 0.6151, 0.625, 0.1341], ["As", 0.885, 0.875, 0.1341], ["Ga", 0.003, 0.9957, 0.0878], ["In", 0.251, 0.248, 0.0919], ["Ga", 0.0012, 0.5039, 0.0893], ["In", 0.2475, 0.7524, 0.087], ["Ga", 0.4987, 0.0022, 0.089], ["In", 0.7518, 0.2448, 0.0877], ["Ga", 0.5084, 0.5005, 0.087], ["In", 0.7568, 0.7385, 0.0882], ["As", 0.1231, 0.3752, 0.0467], ["As", 0.3792, 0.1273, 0.046], ["As", 0.1123, 0.8715, 0.0396], ["As", 0.3845, 0.621, 0.0388], ["As", 0.6275, 0.3767, 0.0397], ["As", 0.8889, 0.1196, 0.0408], ["As", 0.6218, 0.8752, 0.0447], ["As", 0.9066, 0.6342, 0.0407], ["Ga", 0.0151, 0.2483, 0.9999], ["In", 0.2215, 0.03, 0.0007], ["Ga", 0.028, 0.7615, 0.9771], ["In", 0.2798, 0.4567, 0.9975], ["Ga", 0.495, 0.2515, 0.0007], ["In", 0.7864, 0.9613, 0.9976], ["Ga", 0.482, 0.7763, 0.0033], ["In", 0.8213, 0.4571, 0.0069], ["O", 0.6869, 0.154, 0.5743], ["O", 0.4812, 0.8456, 0.6779], ["Sc", 0.1951, 0.1484, 0.9138], ["Sc", 0.4653, 0.9261, 0.6183], ["O", 0.9899, 0.4228, 0.7651], ["O", 0.1429, 0.8126, 0.9414], ["O", 0.7415, 0.0743, 0.799], ["O", 0.4014, 0.4778, 0.4833], ["Sc", 0.1549, 0.8048, 0.5736], ["O", 0.7503, 0.3869, 0.6279], ["O", 0.6985, 0.6429, 0.6523], ["O", 0.1426, 0.2083, 0.7379], ["O", 0.9436, 0.5427, 0.6559], ["O", 0.4956, 0.5559, 0.6274], ["Sc", 0.9719, 0.2551, 0.7486], ["O", 0.1215, 0.1164, 0.6591], ["Sc", 0.3108, 0.1875, 0.7544], ["Sc", 0.6764, 0.8162, 0.5564], ["O", 0.9692, 0.1826, 0.8046], ["Sc", 0.6955, 0.0392, 0.859], ["O", 0.0663, 0.2793, 0.8997], ["O", 0.6788, 0.9539, 0.7165], ["Sc", 0.169, 0.2745, 0.6787], ["Sc", 0.3745, 0.1822, 0.6204], ["Sc", 0.2991, 0.5124, 0.7426], ["O", 0.0268, 0.6189, 0.9493], ["Sc", 0.4383, 0.8629, 0.8202], ["O", 0.2841, 0.6942, 0.5371], ["Sc", 0.7982, 0.1315, 0.5287], ["O", 0.0147, 0.7645, 0.54], ["O", 0.7695, 0.7521, 0.5072], ["Sc", 0.6418, 0.5759, 0.5931], ["O", 0.1014, 0.9433, 0.7774], ["O", 0.3116, 0.1048, 0.8082], ["Sc", 0.2954, 0.8553, 0.918], ["Sc", 0.3869, 0.6543, 0.5885], ["O", 0.347, 0.9469, 0.8661], ["Sc", 0.5495, 0.0065, 0.9444], ["O", 0.0593, 0.946, 0.5923], ["O", 0.7144, 0.1614, 0.66], ["Sc", 0.4751, 0.0062, 0.7113], ["O", 0.2168, 0.4457, 0.938], ["Sc", 0.0432, 0.1246, 0.6016], ["O", 0.4955, 0.873, 0.7604], ["O", 0.6119, 0.4712, 0.8018], ["O", 0.4085, 0.0476, 0.4963], ["O", 0.1234, 0.8738, 0.6887], ["O", 0.4766, 0.24, 0.5658], ["O", 0.7093, 0.9524, 0.9412], ["Sc", 0.0452, 0.5293, 0.8106], ["O", 0.2923, 0.2692, 0.5128], ["Sc", 0.6173, 0.3002, 0.6005], ["O", 0.0565, 0.6562, 0.719], ["O", 0.4422, 0.8469, 0.957], ["O", 0.8941, 0.4997, 0.5681], ["Sc", 0.5827, 0.6296, 0.7914], ["O", 0.9368, 0.3649, 0.9711], ["O", 0.6408, 0.8968, 0.6212], ["O", 0.2166, 0.9206, 0.5319], ["O", 0.5446, 0.9175, 0.5433], ["Sc", 0.1392, 0.7463, 0.7663], ["Sc", 0.4398, 0.1143, 0.8517], ["O", 0.8539, 0.8864, 0.7801], ["O", 0.2712, 0.6931, 0.7211], ["Sc", 0.9971, 0.903, 0.649], ["Sc", 0.6756, 0.9087, 0.7794], ["Sc", 0.084, 0.6939, 0.8961], ["O", 0.0012, 0.6872, 0.8022], ["O", 0.9305, 0.5305, 0.4893], ["Sc", 0.1936, 0.3306, 0.5664], ["Sc", 0.2491, 0.5456, 0.5115], ["O", 0.7548, 0.8831, 0.86], ["O", 0.7917, 0.2176, 0.7364], ["O", 0.0209, 0.3087, 0.5866], ["Sc", 0.918, 0.4114, 0.6204], ["O", 0.9495, 0.3305, 0.6852], ["Sc", 0.1591, 0.7034, 0.673], ["Sc", 0.3297, 0.6349, 0.8334], ["O", 0.3817, 0.8427, 0.4673], ["O", 0.8414, 0.8298, 0.6647], ["O", 0.5215, 0.1646, 0.7379], ["Sc", 0.744, 0.0342, 0.6137], ["Sc", 0.2555, 0.0866, 0.5279], ["Sc", 0.87, 0.6836, 0.636], ["O", 0.8398, 0.2831, 0.5027], ["Sc", 0.8566, 0.7733, 0.8232], ["O", 0.1163, 0.0608, 0.8683], ["O", 0.1218, 0.1624, 0.9732], ["O", 0.3335, 0.2248, 0.8898], ["O", 0.0431, 0.7464, 0.6264], ["Sc", 0.478, 0.3124, 0.7037], ["Sc", 0.2125, 0.9769, 0.8242], ["Sc", 0.4726, 0.3946, 0.8125], ["O", 0.4092, 0.3528, 0.9693], ["Sc", 0.9476, 0.0183, 0.7834], ["O", 0.704, 0.7427, 0.7975], ["O", 0.5494, 0.6924, 0.5655], ["Sc", 0.7641, 0.3099, 0.6846], ["Sc", 0.6632, 0.8084, 0.6771], ["Sc", 0.6495, 0.1989, 0.7767], ["Sc", 0.5308, 0.0897, 0.537], ["Sc", 0.9535, 0.932, 0.5403], ["O", 0.9137, 0.9491, 0.4777], ["Sc", 0.8058, 0.0653, 0.7], ["O", 0.2752, 0.8093, 0.802], ["O", 0.9607, 0.0671, 0.7264], ["O", 0.4196, 0.483, 0.6973], ["O", 0.9043, 0.8554, 0.9669], ["O", 0.1229, 0.4365, 0.5242], ["Sc", 0.3414, 0.4668, 0.643], ["Sc", 0.8603, 0.9083, 0.9068], ["Sc", 0.448, 0.3828, 0.5348], ["O", 0.5686, 0.1313, 0.9805], ["Sc", 0.1429, 0.0268, 0.7145], ["O", 0.2817, 0.0187, 0.9419], ["Sc", 0.8905, 0.6505, 0.5339], ["O", 0.3454, 0.8203, 0.595], ["Sc", 0.5825, 0.5455, 0.684], ["O", 0.4559, 0.0633, 0.6535], ["O", 0.6565, 0.1288, 0.4912], ["O", 0.3829, 0.4715, 0.8586], ["Sc", 0.3516, 0.3807, 0.9085], ["O", 0.4896, 0.3102, 0.6411], ["O", 0.1984, 0.5738, 0.7922], ["O", 0.5966, 0.4325, 0.5607], ["O", 0.3113, 0.0284, 0.7274], ["O", 0.2521, 0.3282, 0.6244], ["O", 0.5603, 0.0885, 0.894], ["O", 0.137, 0.1051, 0.4746], ["O", 0.1963, 0.1606, 0.5769], ["O", 0.3328, 0.4717, 0.5645], ["O", 0.556, 0.9872, 0.8237], ["O", 0.3284, 0.2386, 0.6914], ["O", 0.1812, 0.4496, 0.6966], ["Sc", 0.9848, 0.1695, 0.8643], ["O", 0.957, 0.103, 0.5473], ["O", 0.6348, 0.396, 0.7074], ["O", 0.2504, 0.714, 0.8805], ["Sc", 0.4303, 0.7479, 0.7274], ["O", 0.2653, 0.6162, 0.6319], ["O", 0.3727, 0.354, 0.7634], ["Sc", 0.3777, 0.8647, 0.5306], ["O", 0.0457, 0.5272, 0.872], ["O", 0.4828, 0.7116, 0.8369], ["Sc", 0.9552, 0.395, 0.5272], ["O", 0.7924, 0.9545, 0.5587], ["O", 0.7846, 0.6916, 0.5821], ["O", 0.4176, 0.5983, 0.7743], ["O", 0.8957, 0.0474, 0.6404], ["Sc", 0.0507, 0.4413, 0.9246], ["O", 0.1609, 0.615, 0.4633], ["O", 0.9574, 0.7947, 0.8769], ["O", 0.5865, 0.6756, 0.7224], ["O", 0.8601, 0.0733, 0.8849], ["O", 0.5385, 0.2381, 0.8225], ["Sc", 0.0196, 0.4944, 0.7087], ["O", 0.393, 0.0444, 0.577]]}, "structure_after_r2scan": {"lattice_angstrom": [[11.782, 0.0, 0.0], [0.0, 11.782, 0.0], [0.0, 0.0, 32.946]], "sites_fractional": [["Ga", 0.01, 0.0192, 0.4461], ["In", 0.2285, 0.2312, 0.4513], ["Ga", 0.0093, 0.5361, 0.4459], ["In", 0.2268, 0.7518, 0.4452], ["Ga", 0.4691, 0.9417, 0.4613], ["In", 0.727, 0.239, 0.4534], ["Ga", 0.4588, 0.4906, 0.4363], ["In", 0.7914, 0.8098, 0.4477], ["As", 0.1043, 0.3744, 0.407], ["As", 0.3872, 0.1296, 0.4066], ["As", 0.1102, 0.8847, 0.3999], ["As", 0.3722, 0.6368, 0.3975], ["As", 0.6081, 0.3737, 0.4055], ["As", 0.8788, 0.1386, 0.4044], ["As", 0.6106, 0.8791, 0.4075], ["As", 0.8855, 0.6482, 0.4019], ["Ga", 0.9984, 0.2522, 0.3582], ["In", 0.258, 0.0097, 0.359], ["Ga", 0.0037, 0.7552, 0.3556], ["In", 0.2419, 0.4913, 0.3585], ["Ga", 0.4916, 0.244, 0.3579], ["In", 0.7484, 0.003, 0.3599], ["Ga", 0.5058, 0.7531, 0.3578], ["In", 0.7518, 0.5051, 0.3606], ["As", 0.1151, 0.125, 0.3129], ["As", 0.385, 0.375, 0.3129], ["As", 0.1151, 0.625, 0.3129], ["As", 0.385, 0.875, 0.3129], ["As", 0.6151, 0.125, 0.3129], ["As", 0.885, 0.375, 0.3129], ["As", 0.6151, 0.625, 0.3129], ["As", 0.885, 0.875, 0.3129], ["Ga", 0.0, 0.0, 0.2682], ["In", 0.25, 0.25, 0.2682], ["Ga", 0.0, 0.5, 0.2682], ["In", 0.25, 0.75, 0.2682], ["Ga", 0.5, 0.0, 0.2682], ["In", 0.75, 0.25, 0.2682], ["Ga", 0.5, 0.5, 0.2682], ["In", 0.75, 0.75, 0.2682], ["As", 0.1151, 0.375, 0.2235], ["As", 0.385, 0.125, 0.2235], ["As", 0.1151, 0.875, 0.2235], ["As", 0.385, 0.625, 0.2235], ["As", 0.6151, 0.375, 0.2235], ["As", 0.885, 0.125, 0.2235], ["As", 0.6151, 0.875, 0.2235], ["As", 0.885, 0.625, 0.2235], ["Ga", 0.0, 0.25, 0.1788], ["In", 0.25, 0.0, 0.1788], ["Ga", 0.0, 0.75, 0.1788], ["In", 0.25, 0.5, 0.1788], ["Ga", 0.5, 0.25, 0.1788], ["In", 0.75, 0.0, 0.1788], ["Ga", 0.5, 0.75, 0.1788], ["In", 0.75, 0.5, 0.1788], ["As", 0.1151, 0.125, 0.1341], ["As", 0.385, 0.375, 0.1341], ["As", 0.1151, 0.625, 0.1341], ["As", 0.385, 0.875, 0.1341], ["As", 0.6151, 0.125, 0.1341], ["As", 0.885, 0.375, 0.1341], ["As", 0.6151, 0.625, 0.1341], ["As", 0.885, 0.875, 0.1341], ["Ga", 0.0046, 0.994, 0.0885], ["In", 0.2525, 0.246, 0.0913], ["Ga", 0.0029, 0.5022, 0.0894], ["In", 0.2467, 0.7526, 0.0869], ["Ga", 0.4978, 0.0025, 0.089], ["In", 0.7503, 0.2451, 0.0872], ["Ga", 0.5069, 0.4993, 0.087], ["In", 0.7548, 0.7414, 0.088], ["As", 0.1198, 0.3717, 0.0468], ["As", 0.3778, 0.1226, 0.0446], ["As", 0.1039, 0.8652, 0.0409], ["As", 0.3787, 0.6137, 0.0389], ["As", 0.6243, 0.3759, 0.039], ["As", 0.8851, 0.1124, 0.0418], ["As", 0.6172, 0.8748, 0.0442], ["As", 0.9047, 0.6312, 0.0411], ["Ga", 0.011, 0.24, 0.0021], ["In", 0.2146, 0.0217, 0.0019], ["Ga", 0.0097, 0.734, 0.9772], ["In", 0.2736, 0.4479, 0.9959], ["Ga", 0.4936, 0.2475, 0.9996], ["In", 0.7851, 0.9532, 0.997], ["Ga", 0.4745, 0.7704, 0.0047], ["In", 0.8199, 0.4542, 0.0057], ["O", 0.6573, 0.1338, 0.5755], ["O", 0.4533, 0.8165, 0.6789], ["Sc", 0.1757, 0.1285, 0.9138], ["Sc", 0.4271, 0.8888, 0.6223], ["O", 0.9655, 0.3959, 0.7658], ["O", 0.1314, 0.7783, 0.9443], ["O", 0.72, 0.0413, 0.7969], ["O", 0.3852, 0.4558, 0.4826], ["Sc", 0.1295, 0.7867, 0.5702], ["O", 0.7404, 0.3363, 0.6245], ["O", 0.6613, 0.6096, 0.6456], ["O", 0.1171, 0.1798, 0.7373], ["O", 0.8997, 0.5095, 0.6598], ["O", 0.4542, 0.5394, 0.6261], ["Sc", 0.946, 0.2272, 0.7493], ["O", 0.0949, 0.0923, 0.6574], ["Sc", 0.2836, 0.159, 0.7535], ["Sc", 0.6502, 0.806, 0.5484], ["O", 0.9465, 0.1552, 0.8048], ["Sc", 0.6746, 0.0059, 0.8583], ["O", 0.0481, 0.2553, 0.9001], ["O", 0.6574, 0.9181, 0.7151], ["Sc", 0.1328, 0.2502, 0.6792], ["Sc", 0.3426, 0.1683, 0.6255], ["Sc", 0.2716, 0.4871, 0.7424], ["O", 0.0028, 0.5924, 0.9486], ["Sc", 0.4161, 0.8352, 0.8201], ["O", 0.2548, 0.6673, 0.5373], ["Sc", 0.7782, 0.1237, 0.5322], ["O", 0.9861, 0.7466, 0.5374], ["O", 0.7568, 0.7464, 0.5038], ["Sc", 0.5914, 0.5725, 0.5887], ["O", 0.0769, 0.9144, 0.7777], ["O", 0.2904, 0.0774, 0.8076], ["Sc", 0.2791, 0.8343, 0.9193], ["Sc", 0.3366, 0.6265, 0.5908], ["O", 0.3257, 0.922, 0.8659], ["Sc", 0.5433, 0.9933, 0.947], ["O", 0.0289, 0.92, 0.5909], ["O", 0.6806, 0.1313, 0.6627], ["Sc", 0.4446, 0.9774, 0.7114], ["O", 0.2035, 0.4269, 0.9376], ["Sc", 0.0353, 0.0946, 0.5982], ["O", 0.4703, 0.845, 0.7601], ["O", 0.5858, 0.4407, 0.7994], ["O", 0.3939, 0.0561, 0.4906], ["O", 0.0864, 0.8482, 0.6862], ["O", 0.445, 0.2084, 0.5676], ["O", 0.7022, 0.9401, 0.9419], ["Sc", 0.0232, 0.503, 0.8108], ["O", 0.2744, 0.2529, 0.5122], ["Sc", 0.5875, 0.2796, 0.6006], ["O", 0.0317, 0.6288, 0.7194], ["O", 0.4316, 0.8388, 0.9584], ["O", 0.8887, 0.4924, 0.5728], ["Sc", 0.5596, 0.6002, 0.7893], ["O", 0.9293, 0.3509, 0.9724], ["O", 0.6044, 0.8712, 0.6184], ["O", 0.2045, 0.8929, 0.529], ["O", 0.5451, 0.898, 0.5117], ["Sc", 0.1141, 0.7211, 0.7665], ["Sc", 0.4182, 0.0857, 0.8519], ["O", 0.8313, 0.8555, 0.7809], ["O", 0.2433, 0.6693, 0.7201], ["Sc", 0.9586, 0.8643, 0.6462], ["Sc", 0.6531, 0.8755, 0.7777], ["Sc", 0.0686, 0.6694, 0.8962], ["O", 0.9785, 0.6598, 0.8024], ["O", 0.9114, 0.515, 0.489], ["Sc", 0.174, 0.3041, 0.5639], ["Sc", 0.2293, 0.5196, 0.5093], ["O", 0.7347, 0.8503, 0.862], ["O", 0.7666, 0.1955, 0.7369], ["O", 0.0027, 0.2819, 0.5836], ["Sc", 0.9015, 0.3808, 0.6208], ["O", 0.9381, 0.2979, 0.685], ["Sc", 0.1274, 0.6792, 0.6722], ["Sc", 0.3078, 0.6093, 0.833], ["O", 0.3687, 0.8217, 0.4713], ["O", 0.8072, 0.7819, 0.6603], ["O", 0.4933, 0.1353, 0.7371], ["Sc", 0.7068, 0.01, 0.6154], ["Sc", 0.2425, 0.0572, 0.5222], ["Sc", 0.8381, 0.6403, 0.6289], ["O", 0.823, 0.2735, 0.506], ["Sc", 0.8341, 0.7434, 0.824], ["O", 0.0979, 0.038, 0.8682], ["O", 0.1185, 0.1567, 0.975], ["O", 0.317, 0.2011, 0.8904], ["O", 0.008, 0.7111, 0.6244], ["Sc", 0.4512, 0.2888, 0.7051], ["Sc", 0.1903, 0.9501, 0.824], ["Sc", 0.4485, 0.3635, 0.8119], ["O", 0.4045, 0.3468, 0.9682], ["Sc", 0.9224, 0.9899, 0.7848], ["O", 0.6817, 0.7115, 0.7975], ["O", 0.4951, 0.702, 0.5634], ["Sc", 0.7406, 0.2809, 0.6836], ["Sc", 0.6377, 0.7754, 0.6744], ["Sc", 0.6245, 0.1655, 0.776], ["Sc", 0.5155, 0.0685, 0.5346], ["Sc", 0.9202, 0.9094, 0.538], ["O", 0.905, 0.9323, 0.4749], ["Sc", 0.779, 0.0365, 0.701], ["O", 0.2533, 0.7815, 0.802], ["O", 0.9344, 0.0419, 0.7281], ["O", 0.3928, 0.4587, 0.6978], ["O", 0.8959, 0.8398, 0.9668], ["O", 0.1037, 0.4109, 0.5214], ["Sc", 0.3065, 0.4374, 0.6453], ["Sc", 0.8466, 0.8845, 0.906], ["Sc", 0.419, 0.3526, 0.5341], ["O", 0.5659, 0.1299, 0.9776], ["Sc", 0.1109, 0.9994, 0.7127], ["O", 0.2554, 0.9951, 0.9418], ["Sc", 0.8648, 0.6332, 0.5315], ["O", 0.2927, 0.7906, 0.601], ["Sc", 0.5519, 0.5187, 0.6809], ["O", 0.416, 0.0332, 0.6523], ["O", 0.6466, 0.1213, 0.4917], ["O", 0.3631, 0.4455, 0.8574], ["Sc", 0.3366, 0.3585, 0.9082], ["O", 0.4577, 0.292, 0.6416], ["O", 0.1759, 0.5476, 0.7923], ["O", 0.5633, 0.4142, 0.5625], ["O", 0.2814, 0.0013, 0.7261], ["O", 0.218, 0.3017, 0.6244], ["O", 0.541, 0.0564, 0.8935], ["O", 0.1278, 0.0915, 0.4733], ["O", 0.1918, 0.128, 0.5754], ["O", 0.3043, 0.4441, 0.5636], ["O", 0.5355, 0.9583, 0.8228], ["O", 0.3012, 0.2152, 0.6899], ["O", 0.1554, 0.423, 0.6973], ["Sc", 0.9665, 0.1452, 0.8639], ["O", 0.9372, 0.0783, 0.5459], ["O", 0.609, 0.3693, 0.7025], ["O", 0.2347, 0.6922, 0.8808], ["Sc", 0.4039, 0.718, 0.7281], ["O", 0.2229, 0.5792, 0.6328], ["O", 0.3484, 0.3262, 0.7626], ["Sc", 0.371, 0.8231, 0.5341], ["O", 0.0313, 0.5047, 0.8719], ["O", 0.4622, 0.6829, 0.8356], ["Sc", 0.9386, 0.3831, 0.5291], ["O", 0.761, 0.9388, 0.5585], ["O", 0.7389, 0.6651, 0.5748], ["O", 0.3929, 0.5755, 0.7726], ["O", 0.8554, 0.0066, 0.6444], ["Sc", 0.0367, 0.4187, 0.9242], ["O", 0.1439, 0.6026, 0.4636], ["O", 0.9435, 0.7711, 0.8766], ["O", 0.5636, 0.6475, 0.72], ["O", 0.8427, 0.0437, 0.8806], ["O", 0.5171, 0.2083, 0.822], ["Sc", 0.9911, 0.4687, 0.7098], ["O", 0.4048, 0.9704, 0.5676]]}, "definitions": "The barrier for holes is the channel's valence edge less the insulator's, and that for electrons is the insulator's conduction edge less the channel's. By our own rule, the glass's valence edge passes over one filled level for every 20 anions, which in oxides usually puts it 0.2 to 0.7 eV under the highest, and with nitrogen can put it further. Its conduction edge passes over up to as many empty levels that are spread over fewer than ten atoms.", "run_times": ["r²SCAN and HSE06 on the channel's crystal in our DFT code (8 atoms): 279 s on 16 vCPUs (AMD EPYC).", "melt, quench and vibrations of the glass with PET-MAD, 6 runs (105 atoms): 959 to 2,937 s each on 4 vCPUs (AMD EPYC, Intel Xeon).", "r²SCAN relaxation of the glass in our DFT code, 6 runs (105 atoms): 75 to 466 s each on 16 vCPUs (AMD EPYC, Intel Xeon).", "levels of the glass in our DFT code, once with HSE06 and twice with dielectric-dependent PBE0, 6 runs (105 atoms): 253 to 497 s each on 16 vCPUs (AMD EPYC).", "melt and quench of the insulator on the channel with PET-MAD, 10 runs (245 atoms): 587 to 1,402 s each on 16 vCPUs (AMD EPYC, Intel Xeon).", "r²SCAN relaxation of the stack in our DFT code, 10 runs (245 atoms): 255 to 1,276 s each on 16 vCPUs (AMD EPYC, Intel Xeon)."]}